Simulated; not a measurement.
{"formula": "Li3Mg2UO6", "space_group": "C2/m", "property": "magnetic ordering temperature, exchange couplings and magnons", "method": {"name": "r²SCAN+U (U = 1 eV on uranium) fit to collinear orders' energies, with a classical Monte Carlo", "program": "The DFT code and UppASD 6.0.2", "known_error": "Our tests had too few crystals with such spins to give its error."}, "notes": ["These values belong to the calculated collinear order, which may well not be the real one, and another order would have others.", "The couplings are from the energies of collinear orders, with the relaxed crystal held. 10 runs were made, in cells of up to 24 atoms. The k-meshes have 40 to 50 points.", "The Curie–Weiss temperature is much rougher than an ordering temperature, and can have the wrong sign where couplings compete.", "With the same couplings, quantum spins S would have mean-field and Curie–Weiss temperatures (S + 1)/S times as large as these classical ones.", "With a U the couplings and magnons may still be too strong. Classical spins order too low, which can hide that in the temperature.", "The remaining notes are on the crystal's structure and ground state.", "The ground state's moments on uranium are the spins alone, without the orbital moments that spin–orbit coupling brings. The real moments on uranium, and their order, may be quite different, or they may vanish.", "In our tests on UO₂, CeO₂ and CeF₃, the gap in r²SCAN+U was about 1 to 3 eV too narrow (against the measured gaps in Chen and Kaltsoyannis, J. Phys. Chem. C 126, 11426, 2022; Lukens et al., Chemical Science, 2023; and Itoh et al., Journal of Luminescence, 2009).", "With spin–orbit coupling a gap in r²SCAN+U is usually too narrow, so it needn't be nearer the real one than the gap without.", "r²SCAN+U can choose the wrong magnetic order, or give one to a crystal that really has none."], "caution": "Some of these results are doubtful; see the notes after them.", "structure": {"cell": {"a": 5.328, "b": 9.445, "c": 5.166, "beta": 107.52}, "sites": [["Li", "2a", 0, 0, 0], ["Li", "4g", 0, 0.3031, 0], ["Mg", "4h", 0, 0.1673, 0.5], ["U", "2d", 0, 0.5, 0.5], ["O", "4i", 0.2288, 0, 0.726], ["O", "8j", 0.2396, 0.3305, 0.7345]], "relaxed_in": "r²SCAN+U (U = 1 eV on uranium)", "starting_structure": "a calculated one from the Alexandria database"}, "values": {"curie_temperature_K": null}, "ground_state": {"method": "r²SCAN+U", "program": "dft", "energy_above_hull_meV_per_atom": 49, "magnetic_order": "ferromagnetic", "kind_of_order_is_decided_in_this_method": false}, "notes_on_the_results": {"notes": ["Because of the f moments of U, none of the figures below is given as a value.", "They are fitted to E = −Σ J e·e over pairs of unit vectors, so a positive J favours parallel spins. There are 5 couplings, out to 6.9 Å, which take in those of longer bonds. They have as many terms as there are energies, so nothing tests the fit. The spins are U 1.0 μB, by the orders' net moments. Spin–orbit coupling is left out, and the functional describes the f moments of U badly, so what follows may be far from the truth.", "The chief couplings in meV, each with the first atom's number of such neighbours: U–U 0.00 (2 at 5.17 Å), +0.22 (2 at 5.33 Å), +0.15 (4 at 5.42 Å), 0.00 (2 at 6.20 Å), 0.00 (4 at 6.91 Å).", "All of one atom's couplings add up to: U +1.01 meV.", "Cooled in UppASD, the model ends in another collinear order, 0.02 meV per spin below this order. That gain is 4.3% of the cooled state's energy. In that state the U–U pairs at 6.20 Å that are parallel in this order have a mean cosine of −1.00, and the U–U pairs at 6.91 Å that are parallel in this order have a mean cosine of −1.00.", "In a classical Monte Carlo (UppASD) the cooled state orders at 2.4 K, against 4.1 K in mean field. That state isn't the collinear order that was calculated. The Curie–Weiss temperature is +3.9 K for these classical spins.", "The remaining notes are on the crystal's structure and ground state.", "The magnetic order is undecided, since the lowest states are too close to rank with confidence."]}, "run_times": {"this_property": ["r²SCAN+U single point, 6 runs (24 atoms, 40 k-points, spin-polarised): 26 to 57 s each on 4 vCPUs (Intel Xeon), summing to 3.7 min.", "r²SCAN+U single point, 4 runs (24 atoms, spin-polarised): from 16 s (50 k-points) to 34 s (48 k-points) on 16 vCPUs (Intel Xeon), summing to 96 s.", "UppASD, classical Heisenberg Monte Carlo temperature scan with the model's ground state (1 spin and 7 couplings per cell, supercells of some thousands of spins): 24 s on 16 vCPUs (Intel Xeon).", "Together these used 47 vCPU-minutes."]}}